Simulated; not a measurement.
{"series": "Substitutes for Te, and its vacancy, at the perfect screw dislocation (glide set) in ZnTe", "what_changes": "the defect", "about": "These values are gathered from the members' own records, and the series may have further members that aren't given here. A pair of members is compared in the methods that have both. The methods disagree on it if two put it in opposite orders, each by more than any stated margin, and it's otherwise too close to tell if one is within that margin. Signs are counted likewise. A percentage is null where the mean size is within the margin. Agreement between methods doesn't show that they're right.", "quantities": [{"quantity": "the binding energy at the best place found, with the Fermi level at mid-gap unless a note says otherwise, in eV (positive for attraction)", "methods_and_checks": ["Plane-wave PAW DFT, on periodic arrays of dislocations 1 to 4 nm apart. r²SCAN relaxed the structures, and the other methods are single points. This kind of calculation missed its small check against measurements. In Si, r²SCAN binds neutral O 44% and neutral B 90% more strongly than measured, and neutral Au 53% more weakly, though measurements average over sites. A weaker check of sites, mostly against images of nitride alloys, passed with 9 of 10: in eight cases in GaN, AlN and diamond (four from one experiment) r²SCAN puts the solute on the observed side of the core, as its size alone would, and in GaN it picks the dislocation that gathers more Al, but not the one that gathers more Mg. Binding energies in other hosts, and the charge levels, are unchecked."], "members": [{"member": "vacancy", "r²SCAN": 1.51, "HSE06": 1.51, "dielectric-dependent r²SCAN hybrid": 1.54}, {"member": "N", "note": "Its charge is −1 at the core and −1 in the perfect crystal.", "r²SCAN": 0.5, "HSE06": 0.45, "dielectric-dependent r²SCAN hybrid": 0.52}, {"member": "O", "r²SCAN": 1.21, "HSE06": 1.21, "dielectric-dependent r²SCAN hybrid": 1.27}, {"member": "F", "note": "Its charge is +1 at the core and +1 in the perfect crystal.", "r²SCAN": 1.19, "HSE06": 1.17, "dielectric-dependent r²SCAN hybrid": 1.21}, {"member": "P", "note": "Its charge is −1 at the core and −1 in the perfect crystal.", "r²SCAN": 0.19, "HSE06": 0.19, "dielectric-dependent r²SCAN hybrid": 0.2}, {"member": "S", "r²SCAN": 0.28, "HSE06": 0.25, "dielectric-dependent r²SCAN hybrid": 0.29}, {"member": "Cl", "note": "Its charge is +1 at the core and +1 in the perfect crystal.", "r²SCAN": 0.92, "HSE06": 0.92, "dielectric-dependent r²SCAN hybrid": 0.94}, {"member": "Zn", "r²SCAN": 1.77, "HSE06": 1.84, "dielectric-dependent r²SCAN hybrid": 1.89}, {"member": "As", "note": "Its charge is −1 at the core and −1 in the perfect crystal.", "r²SCAN": 0.19, "HSE06": 0.2, "dielectric-dependent r²SCAN hybrid": 0.2}, {"member": "Se", "r²SCAN": 0.15, "HSE06": 0.13, "dielectric-dependent r²SCAN hybrid": 0.16}, {"member": "Sb", "note": "Its charge is −1 at the core and −1 in the perfect crystal.", "r²SCAN": 0.2, "HSE06": 0.22, "dielectric-dependent r²SCAN hybrid": 0.21}], "agreement": {"margin": 0.03, "all methods": {"on_each_member's_sign": {"agree": 11, "disagree": 0}, "on_each_pair's_order": {"agree": 50, "disagree": 0, "too_close_to_tell": 5}}, "HSE06 against r²SCAN": {"on_each_member's_sign": {"agree": 11, "disagree": 0}, "on_each_pair's_order": {"agree": 50, "disagree": 0, "too_close_to_tell": 5}, "mean_difference": -0.00182, "mean_absolute_difference_as_percent_of_the_mean_size": 2.7, "mean_absolute_difference_in_changes_between_members_as_percent_of_their_mean_size": 4.9}, "dielectric-dependent r²SCAN hybrid against r²SCAN": {"on_each_member's_sign": {"agree": 11, "disagree": 0}, "on_each_pair's_order": {"agree": 51, "disagree": 0, "too_close_to_tell": 4}, "mean_difference": 0.0291, "mean_absolute_difference_as_percent_of_the_mean_size": 3.9, "mean_absolute_difference_in_changes_between_members_as_percent_of_their_mean_size": 4.4}}}]}